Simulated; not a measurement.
{"formula": "YAg", "space_group": "Pm-3m", "property": "a structure, formation energy and energy above competing phases from up to four learned potentials", "method": {"name": "a look by learned potentials, starting from the crystal as relaxed in r²SCAN", "program": "UPET 0.3.1; MACE 0.3.16; ASE 3.30", "run_in": "the learned potential PET-MAD", "as_run": ["Learned potentials relaxed the crystal again, with its symmetry kept, so the structure and all values here come from their relaxations and not from DFT's. They give no moments and no gap. This is PET-MAD's structure."], "in_general": "Up to four learned potentials, and not DFT, relax the crystal, its elements and its likeliest competing phases: PET-MAD 1.6 and PET-OMATPES, which learned r²SCAN, and PET-OMat and MACE-MPA-0, which learned PBE. The first that suits it gives the values. None has dispersion or tells magnetic orders apart. For nine in ten dense, nonmagnetic crystals, volume was within 1% of r²SCAN's, and energy above competing phases within 25 meV per atom. ASE relaxes each structure, and our own scripts compare their energies. A gas is taken as a solid, with a fixed correction to r²SCAN's gas in the potentials that learned that functional."}, "notes": ["potential | learned from | space group | volume (Å³ per atom) | formation energy (eV per atom) | height above the lowest mixture (meV per atom) | height above the formula's lowest other listed structure (meV per atom)", "Fixed settings of the potentials' relaxations of a crystal and its competing phases, unless a run says otherwise: BFGS moves the atoms and the cell together, in steps of up to 0.15 Å, until the forces are under 0.003 eV/Å or ten energies in a row lie within 0.04 meV per atom. It stops after 300 steps, or fewer in a cell of over 20 atoms, and has then settled only if its energy moved by under 2 meV per atom in the last fifth of those steps."], "values": {"volume_in_a_learned_potential_at_its_own_relaxed_structure_in_Å³_per_atom": 23.97, "formation_energy_in_a_learned_potential_at_its_own_relaxed_structures_in_eV_per_atom": -0.331, "energy_above_competing_phases_in_a_learned_potential_at_its_own_relaxed_structures_in_meV_per_atom": -34}, "structure": {"cell": {"a": 3.625}, "sites": [["Y", "1a", 0, 0, 0], ["Ag", "1b", 0.5, 0.5, 0.5]], "relaxed_in": "r²SCAN", "starting_structure": "a measured one from the Crystallography Open Database"}, "notes_on_the_results": {"notes": ["Learned potentials relaxed the crystal again, with its symmetry kept, so the structure and all values here come from their relaxations and not from DFT's. They give no moments and no gap. This is PET-MAD's structure.", "Relaxed YAg: space group Pm-3m, 2 atoms in the primitive cell, 23.97 Å³ per atom, 6.81 g/cm³", "{\"group\": \"Pm-3m\", \"cell\": {\"a\": 3.633}, \"sites\": [[\"Y\", \"1a\", 0, 0, 0], [\"Ag\", \"1b\", 0.5, 0.5, 0.5]]}", "Neighbours: Y has 8 Ag at 3.15 Å and 6 Y at 3.63 Å. Ag has 8 Y at 3.15 Å and 6 Ag at 3.63 Å.", "PET-MAD | r²SCAN | Pm-3m | 23.97 | −0.331 | −34 | −12", "PET-OMATPES | r²SCAN | Pm-3m | 23.84 | −0.342 | −42 | −20", "PET-OMat | PBE | Pm-3m | 24.20 | −0.353 | −40 | −26", "MACE-MPA-0 | PBE | Pm-3m | 24.36 | −0.348 | −41 | −27", "Each potential's energies are on its own scale. It relaxed the elements too, and the listed phases that were likeliest to compete: 7 compounds of other formulas and 2 other structures of this formula. In PET-MAD the energy above these competing phases is −34 meV per atom, which is the height above the mixture.", "In PET-MAD and PET-OMATPES, the lowest mixture is 65% Y₇Ag₁₀ (structure by analogy, space group Cmce) and 35% Y₂Ag (structure by analogy, space group Pnma), by atoms. In PET-OMat and MACE-MPA-0, it is 53% Y₇Ag₁₀ (structure by analogy, space group Cmce) and 47% Y₃Ag₂ (from Alexandria, space group P4/mmm), by atoms. In PET-MAD and PET-OMATPES, the formula's lowest other listed structure is YAg (structure by analogy, space group Pnma). In PET-OMat and MACE-MPA-0, it is YAg (structure by analogy, space group Cmcm).", "Relaxing the crystal took 2 steps in PET-MAD, 2 steps in PET-OMATPES (from PET-MAD's result), 2 steps in PET-OMat and 2 steps in MACE-MPA-0."]}, "run_times": {"this_calculation": ["The learned potentials MACE-MPA-0, PET-MAD, PET-OMat and PET-OMATPES, relaxation in each, 14 runs: from 11 s (2 atoms) to 30 s (34 atoms) on 4 vCPUs (AMD EPYC), summing to 5.4 min."]}}